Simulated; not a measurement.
{"formula": "DyCd3", "space_group": "Cmcm", "property": "plasma frequency and Fermi velocity", "method": {"name": "r²SCAN", "program": "Our DFT code and BoltzTraP2 26.3.1", "known_error": "In our tests on 28 metals, its plasma frequencies missed the measured ones by 13% in the median and were mostly too high, most of all in the magnets Fe and FeSn, at 1.7 and 2.6 times the measured."}, "notes": ["BoltzTraP2 interpolated the bands from 1255 irreducible k-points. The sums over the Fermi surface are at 300 K, without spin–orbit coupling. The plasma frequency is Drude's, unscreened. All electrons are taken to have one mean free path λ, which isn't calculated. Correlations that make electrons heavier are left out.", "The remaining notes are on the crystal's structure and ground state.", "Dy is calculated as trivalent, with its 4f electrons held in the core, so their moment and levels are left out. Its PAW file is pslibrary's, regenerated with an added f projector that was set by agreement with VASP."], "values": {"plasma_frequency_eV": 4.66, "rms_fermi_velocity_1e5_m_per_s": 6.63, "resistivity_times_mean_free_path_1e-16_ohm_m2": 15.9, "lowest_plasma_frequency_eV": 3.94, "highest_plasma_frequency_eV": 5.36, "resistivity_times_mean_free_path_along_best_axis_1e-16_ohm_m2": 11.8, "resistivity_times_mean_free_path_along_worst_axis_1e-16_ohm_m2": 20.8}, "structure": {"cell": {"a": 7.039, "b": 10.879, "c": 4.83}, "sites": [["Dy", "4c", 0, 0.1376, 0.25], ["Cd", "4c", 0, 0.6743, 0.25], ["Cd", "8g", 0.2157, 0.4067, 0.25]], "relaxed_in": "r²SCAN", "starting_structure": "a calculated one from the Materials Project"}, "ground_state": {"method": "r²SCAN", "program": "our DFT code", "energy_above_hull_meV_per_atom": 0, "magnetic_order_without_4f_moments": "none"}, "notes_on_the_results": {"notes": ["The plasma frequency is 5.36 eV along c, 4.58 along b and 3.94 along a, with a root mean square of 4.66. On their own k-mesh, these sums have 0.44 states per eV and atom at the Fermi level.", "The resistivity times λ is 11.8 × 10⁻¹⁶ Ω m² along c, 18.1 along b and 20.8 along a, with a harmonic mean of 15.9."]}, "run_times": {"this_property": ["Our DFT code, r²SCAN single point with band energies (8 atoms, 252 k-points, bands at 80 k-points): 21 s on 4 vCPUs (AMD EPYC).", "Our DFT code, r²SCAN single point with band energies, 6 runs (8 atoms, 252 k-points): from 10 s (bands at 195 k-points) to 32 s (bands at 1,255 k-points) on 16 vCPUs (AMD EPYC), summing to 1.7 min.", "BoltzTraP2, band interpolation and Boltzmann transport, 4 runs (8 atoms): from 8 s (5 bands, 80 irreducible k-points) to 18 s (6 bands, 1,255 irreducible k-points) on 4 vCPUs (AMD EPYC), summing to 46 s.", "Together these used 32 vCPU-minutes."]}}